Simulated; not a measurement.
{"formula": "Rh4Pb5", "space_group": "Fmmm", "property": "Bader charges", "method": {"name": "r²SCAN, with Bader's analysis of the density", "program": "our DFT code", "known_error": "In our tests on over 100 crystals, our DFT code's and VASP's mean charges of an element differed by 0.01 e in the median, and by about 0.3 e at most, in perchlorates, where our DFT code's match a calculation with all the electrons."}, "notes": ["Sites are numbered by element in the order of the structure's list, and are given only where an element's atoms differ by 0.05 e or more.", "A Bader charge is not an oxidation state: in a salt it's usually smaller, and in an alloy it also counts how the atoms share the space.", "Our own script averages the atoms' charges, and gives any maximum of the density on a bond between two like atoms of a non-metal or metalloid to those atoms.", "Electrons between the atoms, as in an electride, count as an atom's unless the density has a maximum there.", "The values leave out spin–orbit coupling."], "caution": "The crystal's structure or ground state is in some doubt; see the notes after the results.", "values": {"mean_charges_e": {"Rh": -0.44, "Pb": 0.35}, "charges_of_unlike_sites_e": {"Rh1": -0.52, "Rh2": -0.4, "Rh3": -0.42, "Pb1": 0.42, "Pb2": 0.23, "Pb3": 0.43, "Pb4": 0.34}, "mean_basin_volumes_Å3": {"Rh": 18.2, "Pb": 23.6}}, "structure": {"cell": {"a": 5.775, "b": 9.895, "c": 26.708}, "sites": [["Rh", "8f", 0.25, 0.25, 0.25], ["Rh", "8i", 0, 0, 0.0844], ["Rh", "16j", 0.25, 0.25, 0.0814], ["Pb", "8h", 0, 0.1634, 0], ["Pb", "8i", 0, 0, 0.2855], ["Pb", "8i", 0, 0, 0.4117], ["Pb", "16m", 0, 0.1682, 0.1659]], "relaxed_in": "r²SCAN", "starting_structure": "a measured one from the Crystallography Open Database"}, "ground_state": {"method": "r²SCAN", "program": "our DFT code", "energy_above_hull_meV_per_atom": 10, "magnetic_order": "none"}, "notes_on_the_results": {"notes": ["The remaining notes are on the crystal's structure and ground state.", "Learned potentials relaxed some other structures of this formula and put them higher, and DFT didn't calculate them, so one may still be lower."]}, "run_times": {"this_property": ["Our DFT code, r²SCAN single point with Bader charges (18 atoms, 240 k-points): 31 s on 16 vCPUs (AMD EPYC)."]}}